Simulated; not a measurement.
{"material": "NiAl(110) on C(111) (diamond structure)", "family": "metal films on covalent crystals", "design": {"metal": "NiAl(110)", "substrate": "diamond(111)"}, "interface": "NiAl(110) on C(111) (diamond structure)", "metal_structure": "caesium chloride", "model": "A clean film on a clean face, at 0 K. It is strained to a common cell with at least six of its atoms to a layer, and never to a smaller one or a multiple of that, even where the two lattices match, so it usually meets the face at many different sites. The work of adhesion is the work to part them, or twice the metal's surface energy if that is less. The contact angle follows from it by the Young–Dupré equation.", "method": "r²SCAN+rVV10 with PAW at 450 eV, in the DFT code. The learned potential PET-MAD searched for the face's reconstruction and the film's placing, and DFT relaxed the lowest that it found, with the ceramic's lower half held and the film's outer layers rigid. There is no dipole correction. The ceramic's surface energy is for a slab 32 Å thick, with four times the layers of the one under the film and all its atoms free, by r²SCAN+rVV10, with its own PAW datasets and a smooth cutoff centred on 450 eV, with a dipole correction and 0.05 eV of smearing. A slab half as thick gives the same within 1%. Each material's crystal, the ceramic's surface energy, the metal's and an insulator's band edges were calculated once beforehand, and aren't among this design's timed runs. The crystals and edges are from the DFT code, and a surface energy whose method isn't given above is from the DFT code.", "check_against_measurements": {"summary": "This method failed its check. The work of adhesion was compared with published wetting, mostly read at second hand. Nearly all is of liquid drops, whose works were divided by 0.78, the median ratio of the liquids' measured tensions to the calculated surface energies. On 27 pairs, changes were 0.65 J/m² off, where 0.45 was allowed and predicting none gives 0.61, and the values were 0.7 J/m² too high on average, perhaps because the measured faces were oxidised. Changes of metal on one crystal were 0.44 off, against 0.70, and changes of crystal 0.92, against 0.36. The angle was not scored, and the height and the barrier are unchecked. Only six of the listed crystals were compared, and no film of Sb, Bi or a compound.", "properties": {}}, "known_limit": "The work to part is the strained film's, while the metal's surface energy is the unstrained one. The contact angle, the cap on the work of adhesion and any interface energy therefore mix the two, and may be biased where the strain changes the film's area by over 5%, as it does in this cell. The size of that bias wasn't calculated.", "warnings": ["The film is perfectly ordered, and none of its elements is let gather at a face. Its contact angle is only formal."], "caution": "Some of these results are doubtful; see the notes after them.", "work_of_adhesion_J_per_m2": 1.17, "work_to_part_J_per_m2": 1.17, "work_to_part_before_sides_relax_J_per_m2": 2.1, "work_to_part_by_PET_MAD_J_per_m2": 0.56, "given_back_as_sides_relax_J_per_m2": {"film": 0.24, "ceramic": 0.69}, "contact_angle_degrees": 115, "metal_surface_energy_J_per_m2": 2.0, "ceramic_surface_energy_mean_of_both_faces_J_per_m2": 4.15, "first_layer_above_highest_ceramic_atom_angstrom": 1.95, "first_layer_to_nearest_ceramic_atom": {"Al–C": {"least_angstrom": 2.06, "mean_angstrom": 2.29, "film_atoms": 5, "film_atoms_near_the_least": 3, "near_means_within_angstrom": 0.35}, "Ni–C": {"least_angstrom": 1.99, "mean_angstrom": 2.26, "film_atoms": 5, "film_atoms_near_the_least": 4, "near_means_within_angstrom": 0.35}}, "in_the_top_angstrom_of_a_cell_of_the_bare_face": "4 C", "area_angstrom2": 54.8, "film_principal_strains": [0.0207, -0.0696], "angle_as_laid_between_film_shortest_in_plane_bond_and_face_shortest_repeat_degrees": 10.9, "k_mesh": [5, 3, 1], "electron_barrier_with_HSE06_edges_eV": 3.92, "ceramic_HSE06_gap_on_its_mesh_eV": 5.34, "barrier_range_over_the_middle_atoms_eV": 0.43, "barrier_definition": "The bulk's HSE06 conduction edge, lined up on the electrostatic potential at the slab's middle atoms, less the slab's r²SCAN+rVV10 Fermi level. The range is the span of those atoms' line-ups. That span is between single sites of a thin, relaxed slab, and isn't the mean's error. In 173 test designs the innermost atoms alone moved the mean by at most about 0.25 eV.", "bulk_HSE06_and_r2SCAN_edges_seconds_on_16_CPUs": 7, "crystals": ["NiAl is indexed in Pm-3m, with a = 2.857 Å, as DFT relaxed it. It started from the Crystallography Open Database's entry 9008802, which PET-MAD relaxed first."], "structure_relaxed_by_PET_MAD": {"cell_angstrom": [[5.032, 0.0, 0.0], [1.258, 10.894, 0.0], [0.0, 0.0, 26.387]], "elements": ["C", "C", "C", "C", "C", "C", "C", "C", "C", "C", "C", "C", "C", "C", "C", "C", "C", "C", "C", "C", "C", "C", "C", "C", "C", "C", "C", "C", "C", "C", "C", "C", "C", "C", "C", "C", "C", "C", "C", "C", "C", "C", "C", "C", "C", "C", "C", "C", "C", "C", "C", "C", "C", "C", "C", "C", "C", "C", "C", "C", "C", "C", "C", "C", "C", "C", "C", "C", "C", "C", "C", "C", "C", "C", "C", "C", "C", "C", "C", "C", "Al", "Al", "Al", "Al", "Al", "Ni", "Ni", "Ni", "Ni", "Ni", "Al", "Al", "Al", "Al", "Al", "Ni", "Ni", "Ni", "Ni", "Ni", "Al", "Al", "Al", "Al", "Al", "Ni", "Ni", "Ni", "Ni", "Ni", "Al", "Al", "Al", "Al", "Al", "Ni", "Ni", "Ni", "Ni", "Ni"], "positions_angstrom": [[3.088, 1.123, 5.502], [4.346, 3.302, 5.502], [5.604, 5.48, 5.502], [1.83, 7.659, 5.502], [3.088, 9.838, 5.502], [0.668, 1.068, 6.195], [1.926, 3.247, 6.195], [3.184, 5.425, 6.195], [4.442, 7.604, 6.195], [5.7, 9.783, 6.195], [1.863, 0.378, 5.5], [3.121, 2.557, 5.5], [4.379, 4.736, 5.5], [5.637, 6.915, 5.5], [1.863, 9.094, 5.5], [4.274, 0.439, 6.2], [0.5, 2.618, 6.2], [1.758, 4.796, 6.2], [3.016, 6.975, 6.2], [4.274, 9.154, 6.2], [1.195, 0.762, 7.734], [2.453, 2.941, 7.734], [3.711, 5.12, 7.734], [4.969, 7.299, 7.734], [1.195, 9.478, 7.734], [3.811, 0.705, 7.754], [5.069, 2.884, 7.754], [1.295, 5.063, 7.754], [2.553, 7.242, 7.754], [3.811, 9.421, 7.754], [0.0, 0.0, 8.259], [1.258, 2.179, 8.259], [2.516, 4.358, 8.259], [3.774, 6.537, 8.259], [5.032, 8.715, 8.259], [2.516, 0.0, 8.259], [3.774, 2.179, 8.259], [5.032, 4.358, 8.259], [1.258, 6.537, 8.259], [2.516, 8.715, 8.259], [-0.006, 0.002, 9.914], [1.26, 2.178, 9.914], [2.517, 4.359, 9.911], [3.769, 6.539, 9.908], [5.022, 8.72, 9.912], [2.505, 0.005, 9.74], [3.773, 2.181, 9.743], [5.029, 4.361, 9.743], [1.248, 6.544, 9.741], [2.502, 8.724, 9.744], [2.572, 1.423, 10.315], [3.833, 3.6, 10.316], [5.084, 5.78, 10.308], [1.3, 7.964, 10.318], [2.56, 10.144, 10.329], [4.99, 1.477, 10.353], [1.218, 3.657, 10.344], [2.466, 5.84, 10.333], [3.716, 8.02, 10.34], [4.977, 10.198, 10.339], [1.95, 1.783, 12.728], [3.196, 3.973, 12.671], [4.418, 6.148, 12.609], [5.674, 8.323, 12.709], [1.961, 10.48, 12.844], [4.51, 1.748, 11.851], [0.735, 3.938, 11.852], [1.983, 6.12, 11.843], [3.238, 8.302, 11.84], [4.513, 10.47, 11.827], [0.578, 1.128, 12.841], [1.901, 3.282, 12.704], [3.156, 5.456, 12.601], [4.379, 7.632, 12.665], [5.62, 9.824, 12.726], [3.055, 1.137, 11.822], [4.333, 3.305, 11.835], [5.588, 5.49, 11.837], [1.804, 7.672, 11.846], [3.059, 9.86, 11.844], [5.247, 10.196, 14.739], [7.166, 7.986, 14.802], [6.729, 14.545, 14.802], [8.62, 12.34, 14.739], [10.093, 16.715, 14.789], [7.736, 10.199, 14.848], [4.722, 7.943, 14.611], [9.188, 14.587, 14.623], [6.124, 12.337, 14.849], [7.583, 16.712, 14.989], [6.936, 11.265, 16.847], [8.723, 9.074, 16.783], [8.461, 15.604, 16.848], [5.153, 13.455, 16.786], [6.679, 17.818, 16.846], [6.188, 9.085, 16.782], [9.21, 17.79, 16.866], [7.69, 13.443, 16.786], [9.452, 11.264, 16.794], [5.93, 15.633, 16.86], [5.304, 10.174, 18.867], [7.065, 7.996, 18.867], [6.814, 14.532, 18.867], [8.575, 12.353, 18.867], [10.084, 16.711, 18.867], [7.82, 10.174, 18.867], [4.55, 7.996, 18.867], [9.33, 14.532, 18.867], [6.059, 12.353, 18.867], [7.569, 16.711, 18.867], [6.94, 11.264, 20.887], [8.701, 9.085, 20.887], [8.449, 15.622, 20.887], [5.178, 13.443, 20.887], [6.688, 17.8, 20.887], [6.185, 9.085, 20.887], [9.204, 17.8, 20.887], [7.694, 13.443, 20.887], [9.456, 11.264, 20.887], [5.933, 15.622, 20.887]]}, "structure_relaxed_by_DFT": {"cell_angstrom": [[5.032, 0.0, 0.0], [1.258, 10.894, 0.0], [0.0, 0.0, 26.387]], "elements": ["C", "C", "C", "C", "C", "C", "C", "C", "C", "C", "C", "C", "C", "C", "C", "C", "C", "C", "C", "C", "C", "C", "C", "C", "C", "C", "C", "C", "C", "C", "C", "C", "C", "C", "C", "C", "C", "C", "C", "C", "C", "C", "C", "C", "C", "C", "C", "C", "C", "C", "C", "C", "C", "C", "C", "C", "C", "C", "C", "C", "C", "C", "C", "C", "C", "C", "C", "C", "C", "C", "C", "C", "C", "C", "C", "C", "C", "C", "C", "C", "Al", "Al", "Al", "Al", "Al", "Ni", "Ni", "Ni", "Ni", "Ni", "Al", "Al", "Al", "Al", "Al", "Ni", "Ni", "Ni", "Ni", "Ni", "Al", "Al", "Al", "Al", "Al", "Ni", "Ni", "Ni", "Ni", "Ni", "Al", "Al", "Al", "Al", "Al", "Ni", "Ni", "Ni", "Ni", "Ni"], "positions_angstrom": [[3.088, 1.123, 5.502], [4.346, 3.302, 5.502], [5.604, 5.48, 5.502], [1.83, 7.659, 5.502], [3.088, 9.838, 5.502], [0.668, 1.068, 6.195], [1.926, 3.247, 6.195], [3.184, 5.425, 6.195], [4.442, 7.604, 6.195], [5.7, 9.783, 6.195], [1.863, 0.378, 5.5], [3.121, 2.557, 5.5], [4.379, 4.736, 5.5], [5.637, 6.915, 5.5], [1.863, 9.094, 5.5], [4.274, 0.439, 6.2], [0.5, 2.618, 6.2], [1.758, 4.796, 6.2], [3.016, 6.975, 6.2], [4.274, 9.154, 6.2], [1.195, 0.762, 7.734], [2.453, 2.941, 7.734], [3.711, 5.12, 7.734], [4.969, 7.299, 7.734], [1.195, 9.478, 7.734], [3.811, 0.705, 7.754], [5.069, 2.884, 7.754], [1.295, 5.063, 7.754], [2.553, 7.242, 7.754], [3.811, 9.421, 7.754], [0.0, 0.0, 8.259], [1.258, 2.179, 8.259], [2.516, 4.358, 8.259], [3.774, 6.537, 8.259], [5.032, 8.715, 8.259], [2.516, 0.0, 8.259], [3.774, 2.179, 8.259], [5.032, 4.358, 8.259], [1.258, 6.537, 8.259], [2.516, 8.715, 8.259], [-0.003, 0.001, 9.905], [1.263, 2.176, 9.908], [2.519, 4.357, 9.909], [3.771, 6.539, 9.907], [5.025, 8.719, 9.905], [2.505, 0.005, 9.732], [3.773, 2.181, 9.737], [5.03, 4.36, 9.741], [1.249, 6.543, 9.739], [2.502, 8.724, 9.74], [2.573, 1.421, 10.31], [3.835, 3.598, 10.316], [5.087, 5.779, 10.314], [1.302, 7.964, 10.32], [2.56, 10.144, 10.322], [4.992, 1.475, 10.348], [1.219, 3.654, 10.347], [2.466, 5.84, 10.34], [3.718, 8.021, 10.341], [4.978, 10.198, 10.335], [1.968, 1.766, 12.726], [3.214, 3.957, 12.671], [4.423, 6.145, 12.625], [5.671, 8.326, 12.718], [1.956, 10.489, 12.799], [4.519, 1.742, 11.846], [0.75, 3.93, 11.849], [1.992, 6.115, 11.844], [3.247, 8.301, 11.837], [4.521, 10.467, 11.816], [0.597, 1.111, 12.799], [1.915, 3.273, 12.72], [3.162, 5.454, 12.628], [4.372, 7.643, 12.675], [5.618, 9.834, 12.726], [3.063, 1.133, 11.809], [4.339, 3.299, 11.83], [5.593, 5.486, 11.837], [1.802, 7.671, 11.842], [3.065, 9.859, 11.84], [5.214, 10.184, 14.716], [7.142, 7.985, 14.765], [6.742, 14.529, 14.764], [8.662, 12.329, 14.715], [10.09, 16.704, 14.765], [7.718, 10.206, 14.802], [4.683, 7.941, 14.614], [9.202, 14.57, 14.617], [6.157, 12.307, 14.799], [7.572, 16.704, 14.968], [6.939, 11.258, 16.826], [8.697, 9.068, 16.759], [8.469, 15.59, 16.827], [5.182, 13.447, 16.757], [6.671, 17.819, 16.827], [6.156, 9.087, 16.718], [9.193, 17.779, 16.817], [7.722, 13.428, 16.718], [9.456, 11.258, 16.778], [5.946, 15.629, 16.817], [5.306, 10.169, 18.837], [7.067, 7.99, 18.837], [6.815, 14.526, 18.837], [8.576, 12.348, 18.837], [10.086, 16.705, 18.837], [7.822, 10.169, 18.837], [4.551, 7.99, 18.837], [9.331, 14.527, 18.837], [6.06, 12.348, 18.837], [7.57, 16.705, 18.837], [6.941, 11.258, 20.857], [8.702, 9.079, 20.857], [8.45, 15.616, 20.857], [5.18, 13.437, 20.857], [6.689, 17.795, 20.857], [6.186, 9.079, 20.857], [9.205, 17.795, 20.857], [7.696, 13.437, 20.857], [9.457, 11.258, 20.857], [5.934, 15.616, 20.857]]}, "notes_on_the_results": {"warnings": ["The ceramic's top, from which the height is taken, is at its highest C, and 0.24 Å above the bare face's. Of the atoms in its outer 1 Å, 8 of 20 C have risen by 0.11 to 0.24 Å. The rest have kept their heights within 0.1 Å.", "The film lies on a thinner slab than the surface energy is for, and wasn't tried on a thicker one."]}, "run_times": ["search of a film's placings with PET-MAD (120 atoms): 122 s on 16 vCPUs (AMD EPYC).", "r²SCAN+rVV10 relaxation of a slab, 5 runs (40 to 120 atoms): 68 to 168 s each on 16 vCPUs (AMD EPYC, Intel Xeon).", "r²SCAN+rVV10 levels of a slab (120 atoms): 137 s on 16 vCPUs (Intel Xeon)."]}